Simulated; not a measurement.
{"formula": "NbO2", "space_group": "C2/m", "property": "surface energy and work function", "of": {"face": "(1 0 0)", "termination": "O, with Nb at 0.31 Å beneath it as cut"}, "method": {"name": "r²SCAN on a slab", "program": "dft", "known_error": "In our r²SCAN tests, work functions were 0.2 eV too low on average and up to 0.7 (37 faces of 16 crystals), and five elements' mean surface energies within 21% of measurement; compounds' are untested."}, "notes": ["The surface stress is rough: in our test on one face of a metal, it went from 0.8 to 1.9 N/m with the mesh and the thickness.", "The cut breaks 7.6 Nb–O (2.05 Å) and 3.8 Nb–Nb (2.53 Å) bonds per nm², for the two new faces together.", "The slab is bare and stoichiometric. A learned potential (PET-OMat) chose its cut and starting positions, from which r²SCAN relaxed it. A reconstruction may have been missed, and no other thickness was tried."], "caution": "The crystal's structure or ground state is in some doubt; see the notes after the results.", "values": {"surface_energy_J_per_m2": 1.05, "work_function_eV": 4.12, "tensile_surface_stress_averaged_over_directions_N_per_m": -0.9, "outer_atoms_move_out_from_slab_middle_A": {"O": -0.19}}, "structure": {"cell": {"a": 13.191, "b": 3.87, "c": 6.842, "beta": 111.56}, "sites": [["Nb", "4i", 0.0892, 0, 0.1561], ["Nb", "4i", 0.1932, 0, 0.7659], ["O", "4i", 0.0641, 0, 0.8335], ["O", "4i", 0.1387, 0, 0.4868], ["O", "4i", 0.2654, 0, 0.1548], ["O", "4i", 0.3611, 0, 0.8276]], "relaxed_in": "r²SCAN", "starting_structure": "a calculated one from the Alexandria database", "slab": {"atoms": 24, "thickness_A": 12.3, "surface_cell": {"a": 3.87, "b": 6.84, "gamma": 90.0}}}, "ground_state": {"method": "r²SCAN", "program": "dft", "energy_above_hull_meV_per_atom": 47, "magnetic_order": "none"}, "notes_on_the_results": {"notes": ["The remaining notes are on the crystal's structure and ground state.", "The crystal lies 47 meV per atom above another structure of this formula, one from the Materials Project in space group I4_1/a.", "The ground state's bands, in r²SCAN, touch or overlap only slightly, and that functional can close a real gap."]}, "run_times": {"this_property": ["The learned potential PET-OMat, first guess at the structure, which DFT may not use (12 atoms): 10 s on 4 vCPUs (AMD EPYC).", "The learned potential PET-OMat, screening and relaxations of candidate slabs, 3 runs (at most 112 atoms): from 63 s (1 face) to 10 min (15 faces) on 16 vCPUs (AMD EPYC), summing to 12 min.", "r²SCAN relaxation in a fixed cell, 5 runs (24 atoms, cell with vacuum): from 30 s (50 k-points, 8 steps) to 42 s (60 k-points, 11 steps) on 16 vCPUs (AMD EPYC), summing to 2.9 min.", "r²SCAN single point, 8 runs: from 19 s (12 atoms, 1,232 k-points) to 34 s (24 atoms, 112 k-points, cell with vacuum) on 16 vCPUs (AMD EPYC), summing to 3.5 min.", "Together these used 5.0 vCPU-hours.", "These runs were for 5 cuts of its faces together."]}}